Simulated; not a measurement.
{"formula": "Mg3Ir3CuGa2", "space_group": "P-62m", "property": "Mössbauer parameters", "of": {"nucleus": "193Ir"}, "method": {"name": "r²SCAN", "program": "dft", "known_error": "These runs use's own PAW data, which differ from the ground state's."}, "notes": ["Spin–orbit coupling is left out, which can move the gradients at and beside Ir. In our tests it moved some heavy elements' by next to nothing, and Bi's in Bi₂Se₃ by over half."], "structure": {"cell": {"a": 7.222, "c": 2.883}, "sites": [["Mg", "3f", 0.2818, 0, 0], ["Ir", "3g", 0.6219, 0, 0.5], ["Cu", "1b", 0, 0, 0.5], ["Ga", "2c", "1/3", "2/3", 0]], "relaxed_in": "r²SCAN", "starting_structure": "a calculated one from the Alexandria database"}, "values": {"sites": {"Ir": {"isomer_shift_mm_per_s": -0.38, "quadrupole_splitting_mm_per_s": -3.46, "Vzz_1e21_V_per_m2": -21.8, "asymmetry": 0.4, "Vzz_axis": "along c (towards a neighbouring Ir)"}}}, "ground_state": {"method": "r²SCAN", "program": "dft", "energy_above_hull_meV_per_atom": null, "magnetic_order": "none"}, "notes_on_the_results": {"notes": ["The parameters are for atoms at rest. Velocities are for the γ ray of 73 keV. The splitting has the sign of eQVzz, for the ground level's tabulated quadrupole moment Q of +751 mb (Stone, IAEA, INDC(NDS)-0833, 2021).", "By Löwdin's projections in the DFT code, Ir's d orbitals hold 8.38 electrons, and dxy + dx²−y² − (dxz + dyz)/2 − dz² is +0.18, with z along the axis of Vzz. These counts move charge from anions to cations, so they compare only between sites with like neighbours, and to about 0.03 electron. A positive imbalance makes Vzz more positive, but uneven p orbitals, which aren't counted, often outweigh it.", "The isomer shift is against Ir metal, from the density at the nucleus by a straight line that is fitted to the measured shifts of 7 sites. So few sites make the known error itself unsure, and five of them are complex ions, which we calculated in salts of our own choice.", "The remaining notes are on the crystal's structure and ground state.", "We don't give the energy above the hull, which is in doubt."]}, "run_times": {"this_property": ["r²SCAN single point with electric field gradients (9 atoms, 4,032 k-points): 88 s on 4 vCPUs (Intel Xeon).", "r²SCAN single point with electric field gradients on a coarser k-mesh as a check (9 atoms, 1,782 k-points): 73 s on 4 vCPUs (Intel Xeon).", "r²SCAN single point (9 atoms, 833 k-points): 31 s on 4 vCPUs (AMD EPYC).", "Together these used 13 vCPU-minutes."]}}